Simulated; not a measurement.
{"formula": "C26H20Eu2N4O18", "space_group": "P-1", "property": "magnetic ground state among collinear orders", "method": {"name": "r²SCAN+rVV10", "program": "dft", "known_error": "On compounds whose moments are Eu's in our tests, it told rightly whether a magnet has a net moment or is an antiferromagnet in 40 of 65, gave a net moment to 25 of the 51 antiferromagnets, and gave moments to all 6 that have no magnetic order. Its competing phases and elements may have used any of our builds. Put on one zero, their energies agreed within 0.13 meV per atom in nine of ten, but about one magnetic run in fifty ended in another state."}, "notes": ["The formula unit of a net moment is EuC₁₃O₉N₂H₁₀.", "The moments are spins alone, and a site's is that within a sphere whose radius is about 0.4 of its atom's shortest bond.", "r²SCAN puts Eu's filled 4f levels too high, which narrows the gap of a compound of divalent Eu or closes it, and its volume can be 5% too small. It also binds trivalent Eu too weakly, by about 0.6 eV for each Eu atom beyond its usual error, in our test against measurement.", "Beside the open 4f shell of trivalent Ce, Eu or Yb, the gap in r²SCAN+rVV10 usually opens at the 4f levels, and was 4 to 8 times too narrow in our tests on five oxides."], "caution": "Some of these results are doubtful; see the notes after them.", "structure": {"cell": {"a": 8.325, "b": 9.756, "c": 9.791, "alpha": 101.89, "beta": 108.85, "gamma": 101.69}, "sites": [["N", "2i", 0.1364, 0.3371, 0.0041], ["N", "2i", 0.2658, 0.0579, 0.3401], ["H", "2i", 0.058, 0.1265, 0.0139], ["H", "2i", 0.1422, 0.0218, 0.486], ["H", "2i", 0.2086, 0.5426, 0.9797], ["H", "2i", 0.2143, 0.646, 0.2186], ["H", "2i", 0.2643, 0.6065, 0.6912], ["H", "2i", 0.285, 0.7724, 0.7757], ["H", "2i", 0.3501, 0.8178, 0.0963], ["H", "2i", 0.377, 0.4665, 0.8196], ["H", "2i", 0.3793, 0.2056, 0.7539], ["H", "2i", 0.3832, 0.084, 0.1881], ["Eu", "2i", 0.092, 0.3494, 0.3286], ["C", "2i", 0.0738, 0.7215, 0.4275], ["C", "2i", 0.1346, 0.1952, 0.9695], ["C", "2i", 0.1687, 0.8199, 0.3607], ["C", "2i", 0.1876, 0.9686, 0.4037], ["C", "2i", 0.211, 0.9857, 0.8389], ["C", "2i", 0.2224, 0.1458, 0.8805], ["C", "2i", 0.2224, 0.4338, 0.9517], ["C", "2i", 0.2305, 0.7625, 0.2519], ["C", "2i", 0.3052, 0.8562, 0.1853], ["C", "2i", 0.3117, 0.3884, 0.8627], ["C", "2i", 0.3134, 0.2437, 0.8265], ["C", "2i", 0.3225, 0.0035, 0.2311], ["C", "2i", 0.4881, 0.5086, 0.5763], ["O", "2i", 0.0049, 0.7782, 0.5127], ["O", "2i", 0.0481, 0.3803, 0.0855], ["O", "2i", 0.0731, 0.8983, 0.835], ["O", "2i", 0.0671, 0.5886, 0.3928], ["O", "2i", 0.2237, 0.6677, 0.7576], ["O", "2i", 0.2887, 0.1986, 0.3832], ["O", "2i", 0.3309, 0.485, 0.5701], ["O", "2i", 0.3362, 0.9522, 0.8109], ["O", "2i", 0.3755, 0.4558, 0.307]], "relaxed_in": "r²SCAN+rVV10", "starting_structure": "a measured one from the Crystallography Open Database"}, "values": {"magnetic_order": "ferromagnetic", "kind_of_order_is_decided_in_this_method": false, "net_moment_μB_per_formula_unit": 6.0, "magnetisation_T": 0.2, "site_moments_μB": {"Eu": 6.0}, "list_of_orders": [{"order": "spins opposed in none of the Eu–Eu pairs at 4.83 Å, none at 7.46 Å and all at 7.84 Å", "energy_meV_per_magnetic_atom": 0.0}, {"order": "parallel spins", "energy_meV_per_magnetic_atom": 0}, {"order": "spins opposed in none of the Eu–Eu pairs at 4.83 Å, all at 7.46 Å and all at 7.84 Å", "energy_meV_per_magnetic_atom": 0.0}, {"order": "spins opposed in none of the Eu–Eu pairs at 4.83 Å, all at 7.46 Å and none at 7.84 Å", "energy_meV_per_magnetic_atom": 0.0}, {"order": "spins opposed in all of the Eu–Eu pairs at 4.83 Å, all at 7.46 Å and all at 7.84 Å", "energy_meV_per_magnetic_atom": 0.1}]}, "ground_state": {"method": "r²SCAN+rVV10", "program": "dft", "energy_above_hull_meV_per_atom": 280}, "notes_on_the_results": {"notes": ["By their coarse meshes of k-points, the list's energies can be several meV off.", "The lowest orders that were compared lie within 1 meV per magnetic atom of each other, so in this method the crystal would order only below about 10 K, if at all, unless other pairs of spins couple more strongly.", "Its Eu has a moment of about 6 μB, which marks it as trivalent, or nearly so. The real trivalent ion has no moment in its ground state, since its orbital moment, which is left out here, cancels its spin. r²SCAN+rVV10 also puts its one empty majority-spin 4f level at or just above the Fermi level, which closes any real gap or makes it far too narrow.", "The magnetic order is undecided, since the lowest states are too close to rank with confidence. One of them has opposed spins and no net moment, and the values are for another.", "This is the lowest state found from 16 collinear starts. The list's distances and energies, per Eu, are from rougher runs with fewer k-points, on the structure relaxed from parallel spins. With the full k-points, and relaxed only where that promised a gain, the best other state lies within 0.1 meV per Eu of it. In the rougher runs, an opposed order at +0.3 meV per Eu has a gap in r²SCAN+rVV10 that is 0.05 eV wider than parallel spins'. The list leaves out further states, from +0.1 up."]}}